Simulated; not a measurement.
{"formula": "Au3Al", "space_group": "C2/m", "property": "Mössbauer parameters", "of": {"nucleus": "197Au"}, "method": {"name": "r²SCAN", "program": "dft", "known_error": "Those of linear gold(I) were 11 to 38% too small, and those of square-planar gold(III) up to 1.9 mm/s off, most of all where the measured one is near zero."}, "notes": ["Spin–orbit coupling is left out, which can move the gradients at and beside Au. In our tests it moved some heavy elements' by next to nothing, and Bi's in Bi₂Se₃ by over half."], "caution": "The crystal's structure or ground state is in some doubt; see the notes after the results.", "structure": {"cell": {"a": 9.835, "b": 3.333, "c": 4.444, "beta": 111.61}, "sites": [["Au", "2a", 0, 0, 0], ["Au", "4i", 0.2181, 0, 0.7222], ["Al", "2d", 0, 0.5, 0.5]], "relaxed_in": "r²SCAN", "starting_structure": "a calculated one from the Alexandria database"}, "values": {"sites": {"Au1": {"isomer_shift_mm_per_s": null, "quadrupole_splitting_mm_per_s": -1.71, "Vzz_1e21_V_per_m2": -15.7, "asymmetry": 0.37, "Vzz_axis": "towards a neighbouring Au"}, "Au2": {"isomer_shift_mm_per_s": null, "quadrupole_splitting_mm_per_s": -1.3, "Vzz_1e21_V_per_m2": -12.1, "asymmetry": 0.24, "Vzz_axis": "at 78° to its shortest bond (to Al)"}}}, "ground_state": {"method": "r²SCAN", "program": "dft", "energy_above_hull_meV_per_atom": 38, "magnetic_order": "none"}, "notes_on_the_results": {"notes": ["The parameters are for atoms at rest. Velocities are for the γ ray of 77.3 keV. The splitting has the sign of eQVzz, for the ground level's tabulated quadrupole moment Q of +547 mb (Stone, IAEA, INDC(NDS)-0833, 2021). A site's number counts its element's sites in the structure's order.", "At Au1 the isomer shift comes out as +1.17 mm/s.", "At Au2 the isomer shift comes out as +1.09 mm/s.", "By Löwdin's projections in the DFT code, Au1's d orbitals hold 9.69 electrons, and dxy + dx²−y² − (dxz + dyz)/2 − dz² is +0.01, with z along the axis of Vzz; Au2's d orbitals hold 9.69 electrons, and dxy + dx²−y² − (dxz + dyz)/2 − dz² is −0.02, with z along the axis of Vzz. These counts move charge from anions to cations, so they compare only between sites with like neighbours, and to about 0.03 electron. A positive imbalance makes Vzz more positive, but uneven p orbitals, which aren't counted, often outweigh it.", "The isomer shift is against a source in Pt, from the density at the nucleus by a straight line that is fitted to the measured shifts of 12 sites. It misses those by nearly a fifth of their range, so the shift isn't given as a value.", "The remaining notes are on the crystal's structure and ground state.", "Another structure of this formula, one built by analogy with a form of Ag₃Al, in space group R3, lies 9 meV per atom below the crystal."]}, "run_times": {"this_property": ["r²SCAN single point with electric field gradients (4 atoms, 15,552 k-points): 49 s on 16 vCPUs (Intel Xeon).", "r²SCAN single point with electric field gradients on a coarser k-mesh as a check (4 atoms, 6,400 k-points): 67 s on 4 vCPUs (Intel Xeon).", "r²SCAN single point (4 atoms, 3,456 k-points): 16 s on 16 vCPUs (AMD EPYC).", "Together these used 22 vCPU-minutes."]}}